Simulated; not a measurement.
{"formula": "C5H7N3O3", "space_group": "P2_1/c", "property": "relaxed structure and formation energy", "method": {"name": "r²SCAN+rVV10", "program": "dft", "known_error": "On molecular and organic crystals with hydrogen in our tests, none with a Hubbard U, it put 14 formation energies 0.1 eV per atom below their measured enthalpies, and made volumes 5% too small, on average. Its competing phases and elements may have used any of our builds. Put on one zero, their energies agreed within 0.13 meV per atom in nine of ten, but about one magnetic run in fifty ended in another state."}, "notes": ["The hull is built from a list of measured and predicted phases of these elements, in the same method. Most of those were relaxed by a learned potential and then loosely by DFT, which in a few left the potential's cell as it was.", "The formation energy leaves out zero-point energy, which matters with so much hydrogen.", "The cohesive energy is relative to free atoms, and not to free molecules.", "An organic compound can lie far above the hull and still keep, since its bonds change only over high barriers.", "The groups are judged by their atoms' distances, and leave out bonds to metals.", "A label such as C1 counts that element's sites, in the structure's order.", "The formation energy is relative to graphite, H₂ molecules, O₂ molecules and N₂ molecules.", "In a crystal of molecules, the gap in r²SCAN+rVV10 was typically 35 to 45% narrower than by G₀W₀ in our tests."], "structure": {"cell": {"a": 3.889, "b": 15.189, "c": 11.041, "beta": 100.38}, "sites": [["C", "4e", 0.0366, 0.1453, 0.1306], ["C", "4e", 0.0755, 0.0594, 0.3276], ["C", "4e", 0.1785, 0.7111, 0.2227], ["C", "4e", 0.2162, 0.7394, 0.829], ["C", "4e", 0.2288, 0.0985, 0.9543], ["H", "4e", -0.0291, 0.1013, 0.8963], ["H", "4e", 0.0389, 0.0756, 0.4203], ["H", "4e", 0.091, 0.5039, 0.2078], ["H", "4e", 0.2407, 0.7227, 0.1325], ["H", "4e", 0.3472, 0.0416, 0.3294], ["H", "4e", 0.3676, 0.1601, 0.9494], ["H", "4e", 0.378, 0.0438, 0.9276], ["O", "4e", 0.1946, 0.0814, 0.0807], ["O", "4e", 0.381, 0.6197, 0.9489], ["O", "4e", 0.4909, 0.1241, 0.735], ["N", "4e", 0.0155, 0.6363, 0.2504], ["N", "4e", 0.0805, 0.7199, 0.4203], ["N", "4e", 0.377, 0.6564, 0.8491]], "relaxed_in": "r²SCAN+rVV10", "before_relaxation": {"source": "a measured one from the Crystallography Open Database", "space_group": "P2_1/c", "cell": {"a": 3.994, "b": 15.422, "c": 11.172, "beta": 99.71}, "sites": [["C", "4e", 0.0365, 0.1468, 0.1282], ["C", "4e", 0.0726, 0.0623, 0.3241], ["C", "4e", 0.1803, 0.7118, 0.2274], ["C", "4e", 0.2144, 0.7404, 0.8323], ["C", "4e", 0.2306, 0.099, 0.9537], ["H", "4e", 0.008, 0.101, 0.9044], ["H", "4e", 0.06, 0.0782, 0.4051], ["H", "4e", 0.085, 0.515, 0.1974], ["H", "4e", 0.24, 0.7225, 0.1511], ["H", "4e", 0.295, 0.0436, 0.3185], ["H", "4e", 0.356, 0.153, 0.9504], ["H", "4e", 0.361, 0.0494, 0.9307], ["O", "4e", 0.1949, 0.0831, 0.0792], ["O", "4e", 0.3707, 0.6214, 0.9508], ["O", "4e", 0.4966, 0.126, 0.7309], ["N", "4e", 0.0165, 0.6379, 0.2544], ["N", "4e", 0.0785, 0.7196, 0.4234], ["N", "4e", 0.3718, 0.6577, 0.8523]]}}, "values": {"formation_energy_eV_per_atom": -0.2, "energy_above_hull_meV_per_atom": 405, "cohesive_energy_eV_per_atom": 4.52, "band_gap_eV": 2.26, "gap_is_direct": false, "least_direct_gap_eV": 2.36, "density_g_per_cm3": 1.63, "volume_Å3_per_atom": 8.91, "magnetic_order": "none", "covalent_groups_of_non_metals_per_formula_unit": {"C5H7N3O3": 1}, "dimensions_of_bonding": 0, "is_polar": false, "nearest_neighbours_Å": {"C–H": 1.08, "O–N": 1.23, "C–N": 1.31, "C–O": 1.32}, "neighbours": {"C1": "2 N at 1.31 and 1.37 Å and 1 O at 1.32 Å", "C2": "3 H at 1.09 Å and 1 N at 1.46 Å", "C3": "1 H at 1.08 Å, 1 N at 1.36 Å and 1 C at 1.38 Å (N–C–C 104°)", "C4": "2 N at 1.37 and 1.41 Å and 1 C at 1.38 Å", "C5": "3 H (1 at 1.08 and 2 at 1.09 Å) and 1 O at 1.45 Å", "H1, H2, H3, H4, H5, H6 and H7": "1 C at 1.08 to 1.09 Å", "O1": "2 C at 1.32 and 1.45 Å (114° apart)", "O2 and O3": "1 N at 1.23 to 1.24 Å", "N1": "3 C (1 at 1.36, 1 at 1.37 and 1 at 1.46 Å)", "N2": "2 C at 1.31 and 1.37 Å (103° apart)", "N3": "2 O at 1.23 and 1.24 Å (123° apart) and 1 C at 1.41 Å"}, "lowest_mixture_of_other_formulas": [{"formula": "NH4CH2O2N", "space_group": "Ibam", "share_of_atoms": 0.458, "formation_energy_eV_per_atom": -0.731, "structure_is_from": "the Materials Project"}, {"formula": "NH4HCO3", "space_group": "Pccn", "share_of_atoms": 0.278, "formation_energy_eV_per_atom": -0.965, "structure_is_from": "the Materials Project"}, {"formula": "C", "share_of_atoms": 0.208}, {"formula": "N2", "space_group": "P4_2/mnm", "share_of_atoms": 0.056, "formation_energy_eV_per_atom": -0.047, "structure_is_from": "the Materials Project"}], "energy_above_that_mixture_meV_per_atom": 405}, "measured": ["Measured at 90 K: a = 3.994 Å, b = 15.422 Å, c = 11.172 Å and β = 99.71° (Kubicki and Wagner, Acta Crystallographica E, 2007; COD 2214186). The relaxed volume is 5.4% smaller. In the measured cell, the relaxed fractional coordinates put every atom but H within 0.07 Å of its measured place, and every H within 0.23 Å. A measured place of H is often rough, above all where it was found with X-rays, which hardly see H and put it too near the atom that it is bonded to.", "Measured: volume 9.69 Å³/atom (200 K, diffraction).", "Measured: volume 9.42 Å³/atom (90 K, diffraction)."], "notes_on_the_results": {"notes": ["DFT reaches this structure both by itself and after a learned potential has taken the relaxation's first steps. No distortion of lower symmetry was looked for, except any that an order of spins or orbitals brings, so the crystal may be unstable against one.", "Its volume ends 5% smaller than in the measured structure from which it began. The calculation leaves out thermal and zero-point expansion.", "The strongest bonds, judged by their lengths, form separate C₅H₇O₃N₃ groups, and the shortest contact between those is H–H at 2.16 Å. Between atoms other than H it is C–O at 2.82 Å.", "No other structure of this formula was found to lie lower.", "No moments survive from a start with parallel spins.", "The band gap is indirect, from the zone-boundary point k = (0.5, 0, 0) to a point near k = (0.06, 0, 0.28). The least direct gap lies at the zone-boundary point k = (0.5, 0, 0). Here k is in the reciprocal axes of the conventional cell."]}, "run_times": {"relaxation_and_ground_state": ["The learned potential PET-MAD, first guess at the structure, which DFT may not use (72 atoms): 81 s on 4 vCPUs (AMD EPYC).", "r²SCAN+rVV10 single point, 2 runs (72 atoms, spin-polarised): 25 s (20 k-points) and 27 s (16 k-points) on 16 vCPUs (Intel Xeon).", "r²SCAN+rVV10 relaxation, 5 runs (72 atoms): from 10 s (60 k-points, 2 steps) to 34 s (10 k-points, 10 steps) on 16 vCPUs, summing to 97 s.", "r²SCAN+rVV10 single point with band energies, 3 runs (72 atoms, 16 k-points): from 7 s (bands at 20 k-points) to 65 s (bands at 55 k-points) on 16 vCPUs, summing to 1.7 min.", "Together these used 73 vCPU-minutes."]}}